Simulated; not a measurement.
{"formula": "GaAlO3", "space_group": "R32", "property": "infrared spectrum", "method": {"name": "r²SCAN, from the harmonic vibrations at Γ and the Born charges", "program": "dft", "known_error": "In our tests of r²SCAN on 200 measured infrared and Raman lines of 41 crystals, half of the frequencies were within 1.6% and nine in ten within 7%, soft ones worst, but no intensity was compared with a measurement."}, "notes": ["By symmetry, the optical modes are 4A1, seen in Raman spectra alone; 5A2, seen in infrared spectra alone; and 9E, seen in both Raman and infrared spectra.", "Only a few kinds of bond are examined in naming a mode's motion, so it may also stretch others.", "The lines are at their harmonic, transverse frequencies. Stability away from Γ wasn't calculated. Intensities are areas, averaged over directions and for a mole of the formula as it's written. A relative one has the largest as 100, and is null where symmetry forbids the line. Brackets give the direction of the field that is absorbed. Only the main shares of the kinetic energy are given.", "The remaining notes are on the crystal's structure and ground state.", "The gap in r²SCAN is typically 20 to 30% too narrow, by our tests."], "values": {"infrared_active_lines": 14, "strongest_line_cm-1": 534, "its_intensity_km_per_mol": 1427, "total_intensity_km_per_mol": 3887, "highest_polar_longitudinal_frequency_cm-1": 812, "lines": [{"frequency_cm-1": 198, "symmetry": "A2 (∥ c)", "relative_intensity": 9, "raman_active": false, "kinetic_energy": "Ga 50%, Al 27%, O 23%"}, {"frequency_cm-1": 243, "symmetry": "E (⊥ c)", "relative_intensity": 0, "raman_active": true, "kinetic_energy": "Ga 93%"}, {"frequency_cm-1": 264, "symmetry": "A1", "relative_intensity": null, "raman_active": true, "kinetic_energy": "Ga 90%"}, {"frequency_cm-1": 324, "symmetry": "E (⊥ c)", "relative_intensity": 28, "raman_active": true, "kinetic_energy": "O 50%, Ga 37%", "motion": "stretches Ga–O"}, {"frequency_cm-1": 351, "symmetry": "E (⊥ c)", "relative_intensity": 0, "raman_active": true, "kinetic_energy": "O 97%"}, {"frequency_cm-1": 365, "symmetry": "A2 (∥ c)", "relative_intensity": 55, "raman_active": false, "kinetic_energy": "O 52%, Al 48%", "motion": "stretches Al–O"}, {"frequency_cm-1": 390, "symmetry": "E (⊥ c)", "relative_intensity": 15, "raman_active": true, "kinetic_energy": "O 49%, Al 48%"}, {"frequency_cm-1": 426, "symmetry": "E (⊥ c)", "relative_intensity": 23, "raman_active": true, "kinetic_energy": "O 59%, Al 41%"}, {"frequency_cm-1": 480, "symmetry": "E (⊥ c)", "relative_intensity": 5, "raman_active": true, "kinetic_energy": "O 54%, Al 31%, Ga 15%", "motion": "stretches Ga–O and Al–O"}, {"frequency_cm-1": 508, "symmetry": "A2 (∥ c)", "relative_intensity": 0, "raman_active": false, "kinetic_energy": "O 99%"}, {"frequency_cm-1": 513, "symmetry": "A1", "relative_intensity": null, "raman_active": true, "kinetic_energy": "Al 86%", "motion": "stretches Al–O"}, {"frequency_cm-1": 534, "symmetry": "E (⊥ c)", "relative_intensity": 100, "raman_active": true, "kinetic_energy": "O 64%, Al 35%", "motion": "stretches Al–O"}, {"frequency_cm-1": 560, "symmetry": "A2 (∥ c)", "relative_intensity": 26, "raman_active": false, "kinetic_energy": "O 94%", "motion": "stretches Al–O and Ga–O"}, {"frequency_cm-1": 583, "symmetry": "A1", "relative_intensity": null, "raman_active": true, "kinetic_energy": "O 96%", "motion": "stretches Ga–O and Al–O"}, {"frequency_cm-1": 601, "symmetry": "E (⊥ c)", "relative_intensity": 10, "raman_active": true, "kinetic_energy": "O 93%", "motion": "stretches Al–O and Ga–O"}, {"frequency_cm-1": 674, "symmetry": "A1", "relative_intensity": null, "raman_active": true, "kinetic_energy": "O 99%", "motion": "stretches Al–O and Ga–O"}, {"frequency_cm-1": 717, "symmetry": "E (⊥ c)", "relative_intensity": 0, "raman_active": true, "kinetic_energy": "O 97%", "motion": "stretches Ga–O and Al–O"}, {"frequency_cm-1": 727, "symmetry": "A2 (∥ c)", "relative_intensity": 0, "raman_active": false, "kinetic_energy": "O 99%", "motion": "stretches Ga–O and Al–O"}]}, "structure": {"cell": {"a": 4.876, "c": 13.212}, "sites": [["Ga", "6c", 0, 0, 0.1043], ["Al", "6c", 0, 0, 0.3971], ["O", "9d", 0.3165, 0, 0], ["O", "9e", 0.7055, 0, 0.5]], "relaxed_in": "r²SCAN", "starting_structure": "an ordered model of a disordered alloy, made by putting other elements into a structure from the Materials Project or the Crystallography Open Database and relaxing it with the learned potential PET-OMat"}, "ground_state": {"method": "r²SCAN", "program": "dft", "energy_above_hull_meV_per_atom": 20, "magnetic_order": "none"}, "notes_on_the_results": {"notes": ["The Born charges, as means over directions and each element's atoms, are 3.19 for Ga, 3.06 for Al and −2.08 for O. A line's dipole needn't follow from the mean Born charges, since their principal values run from −2.45 to −1.63 for O."]}, "run_times": {"this_property": ["r²SCAN DFPT Γ-point phonons, permittivity and Born charges with their ground state (10 atoms, 100 k-points, further k-points of its own for the field's response): 11 s on 16 vCPUs (AMD EPYC)."]}}